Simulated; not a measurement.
{"defect": "a vacancy of O", "passivant": "S", "place": "5.4 Å into the amorphous HfO₂ from interface 1, amorphous In₂O₃ under amorphous HfO₂", "stack": "amorphous HfO₂ on amorphous In₂O₃", "series": ["the passivants of one O vacancy (at O219, a vacancy of O) in a stack of amorphous HfO₂ on amorphous In₂O₃, by the passivant", "S at the O vacancy of amorphous HfO₂ in a stack of amorphous HfO₂ on amorphous In₂O₃, by its depth at interface 1, amorphous In₂O₃ under amorphous HfO₂"], "model": "The clean cell has 250 atoms and is 11.0 × 11.0 Å in the plane. It repeats 14 Å of amorphous In₂O₃ and 12 Å of amorphous HfO₂, with no vacuum. The periodic stack has 14 Å of amorphous In₂O₃ and 12 Å of amorphous HfO₂, with two abrupt interfaces and no hydrogen. Both glasses were melted and quenched together, with walls to keep their cations from mixing, on the learned potential NEP89, and then annealed on the learned potential PET-MAD, while a restraint kept the layers from polarising along the normal. This one was chosen from 8 that r²SCAN relaxed, by their energies, gaps, built-in fields and odd coordinations. r²SCAN aged it by keeping whichever of 420 local disturbances lowered it without ordering the glass further, and relaxed its atoms and its period at a fixed area. It is one model of many possible local structures.", "method": "Plane-wave PAW DFT in our DFT code, with waves that fade out about a cutoff of 510 eV and end at 561, the one k-point (¼, ¼, ¼) and 0.01 eV of Gaussian smearing. The meta-GGA r²SCAN and the screened hybrid HSE06 each relaxed all the atoms, at a fixed lattice. The learned potential PET-MAD, which knows no charge, relaxed 68 starts of the bare defect and 44 with the passivant, and proposed their forms. Rough neutral single points, and then the relaxed states' orbitals, suggested which charges could be stable with the Fermi level between about -0.3 and 3.6 eV on HSE06's scale below. No charge past ±4 was tried, nor past ±2 in a cell that differs from the clean one only by an O atom or an added H. This case is an exception, as its search went on to +6. r²SCAN relaxed the likeliest forms, and any that were built by rule, with the charge +2, +1 or 0 when bare and +6, +5, +4, +3, +2, +1 or 0 with the passivant. In each charge that the bare defect or the passivated one held, it also relaxed any new form among the lowest two that another learned potential found from those forms and 32 or more distortions. For the bare and the passivated defect that search had two rounds, whose starts and forms are counted together, repeats included. The second had more and other distortions, and handed up to twice as many forms to r²SCAN. In the end, in the model of the images, one Gaussian and its dipole were replaced, unless that gave a lower energy, by three Gaussian charges of either sign, at the defect's centre and 4 Å above and below it, which add up to its own and are fitted to the far atoms' potential. The forms were then ranked again. HSE06 relaxed the lowest of them, and further starts. Each charge's lowest state was then solved again with a free spin and a search for lower electronic states. A charge counts only if it stays at the defect, and its periodic images are removed by this study's own solution of Komsa and Pasquarello's model for layered dielectrics. The single points are only of the charges that HSE06 holds. So small a cell can't show a shallow level. A layer's band edges are calculated apart, in the same functional on a k-mesh, and lined up by the potential at its inner atoms. They are the bulk material's, and lack a thin layer's confinement, though a monolayer's are those of the lone sheet. A crystal's have r²SCAN's shift from spin–orbit coupling, which nothing else has, and a glass's lie in the tails of its bands. No energy has vibrations or temperature.", "known_errors": "Against 10 measured activation energies of H₂'s reaction with dangling bonds and of the H's loss, with zero-point terms, HSE06 was 0.35 eV off on average (16% of their size). That missed our marks, but beat predicting no change between like cases. The others' mean misses were: HISS 0.36 eV (17%), r²SCAN 0.39 eV (18%). At the Si and Ge of a channel, its barriers counted from H₂ in the gas were on average 0.33 eV too low (21%), and its energies to free an H atom 0.48 eV too high (18%). Some of the measured barriers count from H₂ dissolved in the oxide, which could move that first error by 0.1 eV (6%) either way. Those are all in Si, SiGe, SiC or SiO₂, and no other material's, passivant's or step's energy was checked. r²SCAN's anharmonic X–H stretches were on average 2.6% from 12 measured ones, some of them on free surfaces. That failed our check, as it did no better between like cases than predicting no change. Against 10 measured levels of dangling bonds at Si and SiC under SiO₂, HSE06 was 0.58 eV off on average (28% of the gap). That failed our check, as it did no better between like cases than predicting no change. On Si its +1/0 levels were on average 0.31 eV too low (28%), and its 0/−1 levels 0.13 eV too high (12%). On SiC those of a C adatom over a second-layer C, which may not be the measured centre, were 2.01 eV too high (62%). Against 46 measured levels of main-group defects in bulk crystals, placed in the middle of such stacks' channels, HSE06 gave a value for 43, and was 0.13 eV off on average (7% of the gap). That missed our marks, but beat predicting no change between like cases. Against 24 measured levels of transition metals placed likewise, HSE06 was 0.18 eV off on average (13% of the gap). That passed our check. Against 9 measured levels in insulators, which are less surely assigned, HSE06 gave a value for 7, and was 0.54 eV off on average (8% of the insulator's calculated gap), mostly too low. That missed our marks, but beat predicting no change between like cases. Against 36 measured valence offsets at insulators, HSE06 was 0.73 eV off on average (36% of their size), mostly too low. That missed our marks, but beat predicting no change between like cases. HSE06's isotropic hyperfine couplings were a median of 22% from 9 measured ones. That missed our marks, but beat predicting no change between like cases. A 4×4 k-mesh moved r²SCAN's formation energies of seven defects by up to 0.03 eV (about 1%) in a stack on Si that is 12 Å wide, and a Si vacancy's by 0.18 eV (about 5%) in one of 11 Å. The search for forms had one round unless the method says two, and it can miss a lower one, above all in a glass. After one round, a harder search put some charge over 0.1 eV lower in r²SCAN in 18 of 70 random defects, by 0.55 eV on average (19% of those formation energies) and up to 1.3. After two, a third round did so in 8 of 50 others, by 0.47 eV on average (23% of those formation energies) and up to 1.0. A state with fewer than two unpaired electrons had our DFT code's light search for lower electronic states, and its standard one lowered none of 180 such states. In 139 defects, VASP's r²SCAN levels on the same structures differed by 0.02 eV on average (0.8% of the first layer's HSE06 gap). In 73 cases drawn at random, a wider search from another seed found a passivated form over 0.1 eV lower in r²SCAN for 21, by up to 3.44 eV (74% of its binding energy). In 69 cases, VASP's r²SCAN binding energy on the same structures differed by 0.03 eV on average (0.5%).", "notes": ["In HSE06's charge +5 the passivant has left the vacancy's neighbours, and bonds only to O210 and O235. The vacancy has itself moved or spread, so that charge's energies and levels include a rearrangement, which the bare defect's may lack. ", "In HSE06's charge +6 the passivated vacancy has moved or spread, by the test that the bare one has. Such a charge's energies and levels include that rearrangement.", "At a level outside the gap of amorphous In₂O₃, one of the two charges would in time give its carrier to those bands. It stays at the defect here, since this thin cell's gap is wider or its own atoms hold it.", "Bare: In r²SCAN charge +2 lies 0.83 eV lower, by its relaxation alone, once the defect has moved to a site nearby, which isn't counted here.", "Bare: No vacancy was annealed. An ionic glass can close up around an ionised one, so charge +2 may reach lower forms, which would raise its levels. In two bulk cells of amorphous IGZO, anneals gained 0.5 to 0.9 eV, though much of that may have been the glass's own ageing.", "Bare: The defect may have further levels in its own layer's wider gap, since a charge whose orbital lies in the bands of amorphous In₂O₃ can't be kept on it here.", "With the passivant: In r²SCAN charge +6 lies 0.11 eV lower, by its relaxation alone, once the defect has moved to a site nearby, which isn't counted here.", "With the passivant: In HSE06 these atoms have left their sites in the clean stack, by up to 3.1 Å: in charge +6, S251, Hf155, Hf164, O171, O225 and O235; in charge +5, O171 and O225; in charge +4, S251, O171 and O225; in charge +3, Hf164. The energies and levels of such a charge include that rearrangement.", "With the passivant: In charge +5, +4 and +2 the atoms ended in different forms in HSE06 and r²SCAN, so part of their difference is one of structure.", "With the passivant: In HSE06's charge +6, +5 and +4 the stack has rebonded well beyond the defect, and an atom over 5 Å away has moved by over 1 Å. Its energy and levels include that rearrangement.", "With the passivant: In HSE06 the far atoms' potential fits the model of charge +6 and +5 poorly, so its correction is less sure.", "With the passivant: The defect may have further levels in its own layer's wider gap, since a charge whose orbital lies in the bands of amorphous In₂O₃ can't be kept on it here.", "With the passivant: In charge +6 it lies 4.1 Å into the amorphous HfO₂ from interface 1, amorphous In₂O₃ under amorphous HfO₂.", "With the passivant: In charge +5 it lies 4.1 Å into the amorphous HfO₂ from interface 1, amorphous In₂O₃ under amorphous HfO₂.", "With the passivant: In charge +4 it lies 4.1 Å into the amorphous HfO₂ from interface 1, amorphous In₂O₃ under amorphous HfO₂.", "Bare: In HSE06's charge +2 the atoms that have moved or rebonded reach nearly or right across the cell, so that form may need its own periodic images. "], "conventions": "Edges, levels and orbitals count from each functional's own valence edge of amorphous In₂O₃, where that layer comes nearest to the bare defect. A built-in field makes that edge vary with depth, which moves any energy that changes the charge. A binding energy is what it takes to remove the passivant, and a reaction energy is negative where passivation gives energy off. A solid element has its r²SCAN structure, a dense k-mesh, and no spin unless it's Cr, Mn, Fe, Co or Ni. An energy at an edge or at mid-gap has the Fermi level there in amorphous In₂O₃, and each defect in its lowest held charge. Atoms keep their numbers in the clean stack, added ones follow those, and z runs across the layers. Each near atom is at its periodic image nearest the defect, so a bond may cross the cell's edge. An IAO charge is an atom's charge in our DFT code's intrinsic atomic orbitals.", "band_edges_eV": {"HSE06": {"amorphous In₂O₃": {"valence": 0.0, "conduction": 2.04}, "amorphous HfO₂": {"valence": -0.26, "conduction": 5.29}}, "HISS": {"amorphous In₂O₃": {"valence": 0.0, "conduction": 2.96}, "amorphous HfO₂": {"valence": -0.29, "conduction": 6.07}}, "TASK": {"amorphous In₂O₃": {"valence": 0.0, "conduction": 2.02}, "amorphous HfO₂": {"valence": -0.27, "conduction": 5.04}}, "r²SCAN": {"amorphous In₂O₃": {"valence": 0.0, "conduction": 1.12}, "amorphous HfO₂": {"valence": -0.26, "conduction": 4.19}}}, "binding_energy_eV": {"against a free S atom": {"with both in charge +2": {"HSE06": 2.0, "HISS": 2.15, "r²SCAN": 2.2}, "with both in charge +1": {"HSE06": 3.56, "HISS": 3.59, "r²SCAN": 3.92}, "with both in charge 0": {"HSE06": 5.43, "HISS": 5.48, "r²SCAN": 5.76}, "at the valence edge": {"HSE06": 10.74, "HISS": 13.16, "r²SCAN": 7.2}, "at mid-gap": {"HSE06": 6.67, "HISS": 7.24, "r²SCAN": 4.95}, "at the conduction edge": {"HSE06": 2.84, "HISS": 3.83, "r²SCAN": 2.76}}}, "reaction_energy_at_mid-gap_eV": {"exchanging atoms with orthorhombic S₈": {"HSE06": -3.83, "HISS": -4.55, "r²SCAN": -2.0}, "from H₂S, giving off H₂": {"HSE06": -3.4, "HISS": -4.05, "r²SCAN": -1.72}}, "effect on the gap of amorphous In₂O₃": {"bare, it has the charge +2 across the gap, as a fixed charge or an ionised donor; with the passivant, it has a deep level in the gap, though the search didn't reach charge +8, which may be lower": ["HSE06", "HISS", "TASK", "r²SCAN"]}, "agreement_of_the_functionals": {"spread_of_the_binding_energy_at_mid-gap": "2.29 eV, or 34% of HSE06's binding energy", "all_give_the_reaction_with_the_elements_one_sign": true}, "bare_at_mid-gap_in_HSE06": [{"charge": "+2", "net_spin_moment_mu_B": 0, "atoms": [{"atom": "Hf164", "bonds_angstrom": {"O236": 2.013, "O178": 2.032, "O172": 2.046, "O95": 2.143, "O59": 2.214, "O119": 2.368}, "iao_charge": 1.57, "iao_charge_in_the_clean_stack": 1.55}, {"atom": "Hf155", "bonds_angstrom": {"O210": 1.982, "O208": 2.07, "O93": 2.106, "O124": 2.112, "O235": 2.2, "O249": 2.222}, "iao_charge": 1.56, "iao_charge_in_the_clean_stack": 1.55}, {"atom": "In10", "bonds_angstrom": {"O72": 2.061, "O241": 2.111, "O77": 2.12, "O82": 2.171, "O62": 2.226}, "iao_charge": 1.23, "iao_charge_in_the_clean_stack": 1.23}, {"atom": "O176", "bonds_angstrom": {"Hf154": 2.114, "In36": 2.15, "In40": 2.247}, "bond_angles_degrees": [92.7, 101.9, 164.6], "iao_charge": -0.81, "iao_charge_in_the_clean_stack": -0.84}, {"atom": "In36", "bonds_angstrom": {"O248": 2.069, "O82": 2.148, "O176": 2.15, "O94": 2.157, "O114": 2.17}, "iao_charge": 1.23, "iao_charge_in_the_clean_stack": 1.21}, {"atom": "O209", "bonds_angstrom": {"In28": 2.072, "In27": 2.19, "In19": 2.211, "In42": 2.285}, "bond_angles_degrees": [89.1, 91.0, 95.5, 106.8, 117.2, 145.7], "iao_charge": -0.81, "iao_charge_in_the_clean_stack": -0.81}, {"atom": "In40", "bonds_angstrom": {"O199": 2.151, "O94": 2.179, "O63": 2.188, "O192": 2.243, "O176": 2.247, "O179": 2.278}, "iao_charge": 1.2, "iao_charge_in_the_clean_stack": 1.21}, {"atom": "O221", "bonds_angstrom": {"Hf135": 2.033, "Hf154": 2.11, "Hf159": 2.119}, "bond_angles_degrees": [106.5, 106.8, 137.5], "iao_charge": -0.76, "iao_charge_in_the_clean_stack": -0.77}], "distances_across_the_defect_angstrom": {"Hf164–Hf155": 4.59}, "new_bonds_angstrom": {"In6–O100": 2.42, "In40–O176": 2.25, "In42–O209": 2.29, "O119–Hf164": 2.37, "Hf138–O227": 2.57, "Hf152–O175": 2.31, "Hf162–O171": 2.83, "Hf164–O178": 2.03, "Hf168–O244": 2.5}, "broken_bonds_angstrom": {"In10–O176": 3.25, "In36–O209": 2.81, "In40–O221": 2.54, "In42–O81": 2.86, "Hf131–O171": 3.29, "Hf133–O210": 3.07, "Hf135–O178": 3.36}, "largest_move_of_a_host_atom_angstrom": {"within 5 Å": 1.25, "beyond": 0.77}, "included_correction_for_periodic_images_eV": 0.12}], "passivated_in_HSE06": [{"charge": "+6", "net_spin_moment_mu_B": 0, "atoms": [{"atom": "S251", "bonds_angstrom": {"O235": 1.494, "O243": 1.527, "O210": 1.534, "Hf163": 2.853}, "bond_angles_degrees": [98.8, 99.7, 102.0, 111.2, 118.8, 125.2], "iao_charge": 1.75}, {"atom": "In1", "bonds_angstrom": {"O90": 2.091, "O115": 2.108, "O57": 2.117, "O70": 2.141, "O91": 2.358}, "iao_charge": 1.22, "iao_charge_in_the_clean_stack": 1.2}, {"atom": "O225", "bonds_angstrom": {"Hf156": 2.038, "In21": 2.05, "In17": 2.063}, "bond_angles_degrees": [106.4, 106.9, 135.3], "iao_charge": -0.78, "iao_charge_in_the_clean_stack": -0.82}, {"atom": "In2", "bonds_angstrom": {"O67": 2.029, "O54": 2.081, "O223": 2.183, "O73": 2.201, "O216": 2.306}, "iao_charge": 1.27, "iao_charge_in_the_clean_stack": 1.25}, {"atom": "O79", "bonds_angstrom": {"In48": 2.093, "In8": 2.093, "In4": 2.104}, "bond_angles_degrees": [100.2, 108.2, 129.0], "iao_charge": -0.81, "iao_charge_in_the_clean_stack": -0.79}, {"atom": "In6", "bonds_angstrom": {"O215": 2.077, "O248": 2.088, "O244": 2.115, "O65": 2.318, "O100": 2.364}, "iao_charge": 1.24, "iao_charge_in_the_clean_stack": 1.22}, {"atom": "O196", "bonds_angstrom": {"Hf160": 1.976, "Hf136": 2.035}, "bond_angles_degrees": [107.9], "iao_charge": -0.74, "iao_charge_in_the_clean_stack": -0.78}, {"atom": "In8", "bonds_angstrom": {"O79": 2.093, "O112": 2.143, "O64": 2.172, "O57": 2.312, "O115": 2.369, "O96": 2.488}, "iao_charge": 1.27, "iao_charge_in_the_clean_stack": 1.21}], "new_bonds_angstrom": {"In2–O216": 2.31, "In6–O65": 2.32, "In6–O100": 2.36, "In8–O64": 2.17, "In13–O174": 2.28, "In17–O57": 2.17, "In28–O248": 2.23, "In33–O92": 2.41, "In35–O101": 2.3, "In38–O126": 2.2, "In42–O209": 2.11, "O89–Hf156": 2.77, "O118–Hf165": 2.22, "O119–Hf164": 2.38, "Hf138–O227": 2.25, "Hf149–O210": 2.41, "Hf150–O235": 2.62, "Hf155–O214": 2.23, "Hf155–O236": 2.01, "Hf155–O246": 2.08, "Hf156–O225": 2.04, "Hf162–O171": 2.23, "Hf162–O235": 2.5, "Hf163–S251": 2.85, "Hf164–O175": 2.09, "Hf164–O178": 2.73, "Hf165–O247": 2.23, "Hf168–O228": 2.5, "Hf170–O189": 2.39, "O235–S251": 1.49}, "broken_bonds_angstrom": {"In1–O225": 4.26, "In2–O79": 3.28, "In6–O196": 2.78, "In8–O239": 3.18, "In9–O94": 3.05, "In17–O126": 2.96, "In17–O203": 2.89, "In19–O213": 2.6, "In21–O113": 2.74, "In28–O67": 3.06, "In33–O182": 2.87, "In34–O194": 2.8, "In36–O209": 2.91, "In37–O80": 3.03, "In42–O81": 3.09, "In46–O225": 3.71, "O93–Hf155": 3.71, "Hf131–O171": 4.07, "Hf132–O171": 3.41, "Hf133–O210": 3.73, "Hf139–O243": 3.56, "Hf149–O224": 3.35, "Hf155–O208": 3.98, "Hf155–O235": 3.43, "Hf156–O235": 4.52, "Hf162–O210": 3.74, "Hf163–O210": 3.94, "Hf163–O235": 3.44, "Hf165–O236": 3.53, "Hf167–O246": 2.88}, "largest_move_of_a_host_atom_angstrom": {"within 5 Å": 3.07, "beyond": 1.84}, "included_correction_for_periodic_images_eV": 1.41, "near_atoms_angstrom": {"O235": [0.77, -0.84, -0.22], "S251": [-0.5, -0.78, -1.0], "O210": [-1.44, -0.05, -0.04], "O243": [-0.42, 0.27, -2.1], "O95": [-0.37, 2.48, 0.3], "Hf155": [-1.65, 0.14, 2.01], "Hf149": [-1.62, 1.97, -1.35], "O59": [2.45, 1.62, 0.52], "O214": [-0.36, -1.61, 2.49], "Hf162": [0.64, -2.89, 1.21], "O172": [2.02, 0.22, 2.5], "Hf164": [1.24, 2.04, 2.18], "O236": [-0.4, 1.3, 3.07], "O193": [2.74, -2.0, 0.93], "O245": [2.25, -0.93, -2.54], "O232": [1.12, -3.37, -0.66], "O93": [-3.35, 1.24, -1.1], "Hf163": [-0.74, -3.53, -1.75], "Hf156": [-1.1, -0.94, -4.34], "Hf160": [-2.18, -2.15, 3.99], "O225": [-1.49, -0.43, -6.27], "O196": [-3.65, -2.88, 5.1], "O244": [-5.23, -0.17, 4.75], "In21": [0.27, -0.67, -7.3], "O65": [3.54, -0.12, 6.43], "In17": [-3.47, -0.88, -6.62], "Hf136": [-4.38, -4.53, 4.15], "O91": [-4.23, -2.76, -6.23], "O90": [-2.6, -4.94, -6.38], "In6": [-5.49, -1.34, 6.49], "O215": [4.28, -2.94, 7.0], "O100": [-5.17, 0.8, 7.43], "O248": [-4.08, -1.76, 7.98], "O112": [4.49, -1.91, -7.96], "O57": [-3.45, -1.83, -8.57], "In1": [-3.24, -3.87, -8.06], "O70": [-1.99, -4.17, -9.78], "O115": [-5.2, -4.35, -8.66], "O216": [4.42, -1.64, 10.06], "O96": [3.62, -1.03, -10.61], "In8": [-5.39, -2.26, -9.75], "O64": [-4.71, -0.37, -10.59], "O73": [2.62, -1.15, 12.33], "O79": [-4.59, -3.12, -11.48], "O54": [4.63, -4.19, 11.19], "In4": [-3.2, -4.7, -11.66], "In48": [-3.76, -1.43, -12.4], "In2": [4.43, -2.4, 12.24], "O223": [3.05, -3.7, -12.93], "O67": [5.49, -0.82, 12.96]}}, {"charge": "+5", "net_spin_moment_mu_B": 1, "atoms": [{"atom": "S251", "bonds_angstrom": {"O210": 1.536, "O235": 1.561}, "bond_angles_degrees": [99.7], "iao_charge": 1.25}, {"atom": "In1", "bonds_angstrom": {"O90": 2.082, "O57": 2.083, "O115": 2.122, "O70": 2.134, "O91": 2.478}, "iao_charge": 1.24, "iao_charge_in_the_clean_stack": 1.2}, {"atom": "O225", "bonds_angstrom": {"In21": 2.079, "Hf156": 2.08, "In17": 2.096}, "bond_angles_degrees": [105.0, 107.8, 127.4], "iao_charge": -0.81, "iao_charge_in_the_clean_stack": -0.82}, {"atom": "In2", "bonds_angstrom": {"O54": 2.101, "O67": 2.107, "O223": 2.123, "O73": 2.218, "O216": 2.303, "O122": 2.432}, "iao_charge": 1.27, "iao_charge_in_the_clean_stack": 1.25}, {"atom": "O79", "bonds_angstrom": {"In8": 2.082, "In48": 2.092, "In4": 2.123}, "bond_angles_degrees": [101.1, 105.2, 130.4], "iao_charge": -0.81, "iao_charge_in_the_clean_stack": -0.79}, {"atom": "In8", "bonds_angstrom": {"O79": 2.082, "O112": 2.132, "O64": 2.203, "O57": 2.252, "O115": 2.409}, "iao_charge": 1.26, "iao_charge_in_the_clean_stack": 1.21}, {"atom": "O239", "bonds_angstrom": {"In11": 2.065, "In5": 2.113, "In44": 2.113}, "bond_angles_degrees": [93.7, 121.5, 123.0], "iao_charge": -0.83, "iao_charge_in_the_clean_stack": -0.82}, {"atom": "In13", "bonds_angstrom": {"O60": 2.034, "O185": 2.059, "O84": 2.084, "O56": 2.161, "O174": 2.18}, "iao_charge": 1.18, "iao_charge_in_the_clean_stack": 1.19}], "new_bonds_angstrom": {"In2–O216": 2.3, "In8–O64": 2.2, "In13–O174": 2.18, "In17–O57": 2.27, "In35–O101": 2.42, "In42–O209": 2.3, "O119–Hf164": 2.34, "O126–Hf163": 2.22, "Hf138–O227": 2.44, "Hf155–O171": 2.51, "Hf156–O225": 2.08, "Hf162–O171": 2.21, "Hf164–O175": 2.1, "Hf168–O228": 2.6, "Hf168–O244": 2.46, "Hf170–O189": 2.72, "O210–S251": 1.54, "O235–S251": 1.56}, "broken_bonds_angstrom": {"In1–O225": 3.53, "In2–O79": 3.28, "In8–O239": 3.16, "In13–O90": 3.15, "In17–O126": 3.63, "In42–O81": 2.94, "In46–O225": 4.02, "Hf131–O171": 4.32, "Hf132–O171": 3.82, "Hf133–O210": 4.48, "Hf146–O180": 3.0, "Hf162–O210": 2.94, "Hf163–O210": 3.98}, "largest_move_of_a_host_atom_angstrom": {"within 5 Å": 2.54, "beyond": 1.63}, "hirshfeld_spins": {"S251": 0.48, "O210": 0.17, "O235": 0.1}, "hyperfine_couplings_MHz": [{"atom": "S251", "isotope": "S-33", "isotropic": 27.7, "principal_values": [-44.8, -37.8, 165.8]}, {"atom": "O210", "isotope": "O-17", "isotropic": -17.9, "principal_values": [-79.7, 12.4, 13.6]}, {"atom": "O235", "isotope": "O-17", "isotropic": -12.2, "principal_values": [-49.5, 5.9, 6.9]}, {"atom": "O243", "isotope": "O-17", "isotropic": -15.7, "principal_values": [-34.9, -6.2, -6.0]}], "localised_orbitals": [{"eV": -0.31, "spin": "up", "filling": 1.0, "share_on_the_near_atoms": 0.89, "largest_shares": {"S251": 0.39, "O210": 0.14, "O235": 0.1, "O243": 0.09}}, {"eV": 1.97, "spin": "down", "filling": 0.0, "share_on_the_near_atoms": 0.94, "largest_shares": {"S251": 0.47, "O210": 0.15, "O235": 0.1}}], "included_correction_for_periodic_images_eV": 1.06}, {"charge": "+4", "net_spin_moment_mu_B": 0, "atoms": [{"atom": "S251", "bonds_angstrom": {"O210": 1.622, "O235": 1.638, "Hf149": 2.645}, "bond_angles_degrees": [94.2, 96.5, 114.9], "iao_charge": 0.88}, {"atom": "In1", "bonds_angstrom": {"O90": 2.074, "O57": 2.086, "O115": 2.133, "O70": 2.153, "O91": 2.408}, "iao_charge": 1.24, "iao_charge_in_the_clean_stack": 1.2}, {"atom": "O225", "bonds_angstrom": {"In21": 2.063, "In17": 2.088, "Hf156": 2.103}, "bond_angles_degrees": [104.0, 108.3, 129.1], "iao_charge": -0.81, "iao_charge_in_the_clean_stack": -0.82}, {"atom": "In2", "bonds_angstrom": {"O54": 2.103, "O67": 2.108, "O223": 2.123, "O73": 2.218, "O216": 2.296, "O122": 2.426}, "iao_charge": 1.27, "iao_charge_in_the_clean_stack": 1.25}, {"atom": "O79", "bonds_angstrom": {"In8": 2.079, "In48": 2.094, "In4": 2.119}, "bond_angles_degrees": [101.3, 105.9, 127.9], "iao_charge": -0.81, "iao_charge_in_the_clean_stack": -0.79}, {"atom": "In8", "bonds_angstrom": {"O79": 2.079, "O112": 2.123, "O64": 2.209, "O57": 2.225, "O115": 2.356}, "iao_charge": 1.26, "iao_charge_in_the_clean_stack": 1.21}, {"atom": "O96", "bonds_angstrom": {"In44": 2.076, "In23": 2.156, "In15": 2.282}, "bond_angles_degrees": [86.4, 115.8, 116.8], "iao_charge": -0.82, "iao_charge_in_the_clean_stack": -0.81}, {"atom": "O239", "bonds_angstrom": {"In11": 2.062, "In44": 2.109, "In5": 2.114}, "bond_angles_degrees": [93.9, 120.9, 122.8], "iao_charge": -0.83, "iao_charge_in_the_clean_stack": -0.82}], "new_bonds_angstrom": {"In2–O216": 2.3, "In8–O64": 2.21, "In13–O174": 2.18, "In17–O57": 2.28, "In35–O101": 2.43, "O119–Hf164": 2.33, "O126–Hf163": 2.22, "Hf138–O227": 2.48, "Hf149–S251": 2.64, "Hf155–O171": 2.76, "Hf156–O225": 2.1, "Hf162–O171": 2.18, "Hf164–O175": 2.18, "Hf168–O228": 2.67, "Hf168–O244": 2.55, "Hf170–O189": 2.8, "O210–S251": 1.62, "O235–S251": 1.64}, "broken_bonds_angstrom": {"In1–O225": 3.5, "In2–O79": 3.3, "In8–O96": 2.67, "In8–O239": 3.16, "In13–O90": 3.13, "In17–O126": 3.52, "In42–O81": 2.85, "In46–O225": 4.0, "Hf131–O171": 4.15, "Hf132–O171": 3.56, "Hf133–O210": 4.19, "Hf163–O210": 3.75}, "largest_move_of_a_host_atom_angstrom": {"within 5 Å": 2.22, "beyond": 1.63}, "localised_orbitals": [{"eV": 0.14, "spin": "both", "filling": 1.0, "share_on_the_near_atoms": 0.92, "largest_shares": {"S251": 0.44, "O210": 0.13, "O235": 0.12}}], "included_correction_for_periodic_images_eV": 0.65}, {"charge": "+3", "net_spin_moment_mu_B": 1, "atoms": [{"atom": "S251", "bonds_angstrom": {"O95": 1.567, "Hf155": 2.591}, "bond_angles_degrees": [107.5], "iao_charge": 0.47}, {"atom": "In8", "bonds_angstrom": {"O57": 2.078, "O79": 2.141, "O112": 2.174, "O96": 2.28, "O64": 2.32}, "iao_charge": 1.24, "iao_charge_in_the_clean_stack": 1.21}, {"atom": "O115", "bonds_angstrom": {"In18": 2.184, "In1": 2.213, "In7": 2.222}, "bond_angles_degrees": [96.4, 110.1, 134.7], "iao_charge": -0.81, "iao_charge_in_the_clean_stack": -0.81}, {"atom": "O239", "bonds_angstrom": {"In11": 2.04, "In5": 2.133, "In44": 2.137}, "bond_angles_degrees": [95.4, 120.2, 122.0], "iao_charge": -0.84, "iao_charge_in_the_clean_stack": -0.82}, {"atom": "In17", "bonds_angstrom": {"O91": 2.053, "O203": 2.134, "O225": 2.175, "O120": 2.189, "O102": 2.277, "O57": 2.391}, "iao_charge": 1.22, "iao_charge_in_the_clean_stack": 1.19}, {"atom": "O126", "bonds_angstrom": {"Hf146": 1.952, "Hf156": 2.137, "In38": 2.306}, "bond_angles_degrees": [100.4, 122.5, 135.0], "iao_charge": -0.75, "iao_charge_in_the_clean_stack": -0.77}, {"atom": "In37", "bonds_angstrom": {"O240": 2.124, "O223": 2.175, "O53": 2.181, "O71": 2.182, "O54": 2.252, "O83": 2.42}, "iao_charge": 1.23, "iao_charge_in_the_clean_stack": 1.22}, {"atom": "O80", "bonds_angstrom": {"In16": 2.08, "In25": 2.131, "In33": 2.444, "In32": 2.48}, "bond_angles_degrees": [87.5, 92.6, 102.8, 103.7, 106.7, 152.3], "iao_charge": -0.81, "iao_charge_in_the_clean_stack": -0.82}], "new_bonds_angstrom": {"In8–O64": 2.32, "In17–O57": 2.39, "In33–O80": 2.44, "In38–O225": 2.32, "O95–S251": 1.57, "O119–Hf164": 2.49, "Hf138–O227": 2.39, "Hf155–S251": 2.59, "Hf164–O175": 2.06, "Hf164–O178": 2.67, "Hf168–O228": 2.82, "Hf168–O244": 2.39}, "broken_bonds_angstrom": {"In8–O115": 2.53, "In8–O239": 3.14, "In17–O126": 2.75, "In37–O80": 2.83, "In42–O81": 2.81, "In46–O225": 3.38, "O95–Hf132": 3.09, "O95–Hf164": 2.94, "O129–Hf147": 3.08}, "largest_move_of_a_host_atom_angstrom": {"within 5 Å": 1.52, "beyond": 0.7}, "hirshfeld_spins": {"S251": 0.61, "O95": 0.23}, "hyperfine_couplings_MHz": [{"atom": "S251", "isotope": "S-33", "isotropic": 19.4, "principal_values": [-53.4, -48.2, 159.9]}, {"atom": "O95", "isotope": "O-17", "isotropic": -24.6, "principal_values": [-109.5, 16.9, 18.6]}, {"atom": "O235", "isotope": "O-17", "isotropic": -4.9, "principal_values": [-11.9, -1.5, -1.4]}, {"atom": "Hf155", "isotope": "Hf-177", "isotropic": -8.4, "principal_values": [-9.5, -8.4, -7.4]}], "localised_orbitals": [{"eV": -0.34, "spin": "up", "filling": 1.0, "share_on_the_near_atoms": 0.64, "largest_shares": {"S251": 0.32, "O95": 0.15, "O235": 0.05}}, {"eV": -0.15, "spin": "down", "filling": 1.0, "share_on_the_near_atoms": 0.81, "largest_shares": {"S251": 0.41, "O95": 0.2}}, {"eV": 2.12, "spin": "down", "filling": 0.0, "share_on_the_near_atoms": 0.95, "largest_shares": {"S251": 0.59, "O95": 0.21}}], "included_correction_for_periodic_images_eV": 0.31}, {"charge": "+2", "net_spin_moment_mu_B": 0, "atoms": [{"atom": "S251", "bonds_angstrom": {"O95": 1.699, "Hf155": 2.539}, "bond_angles_degrees": [107.6], "iao_charge": 0.07}, {"atom": "In8", "bonds_angstrom": {"O57": 2.077, "O79": 2.138, "O112": 2.167, "O96": 2.294, "O64": 2.349, "O115": 2.499}, "iao_charge": 1.23, "iao_charge_in_the_clean_stack": 1.21}, {"atom": "O239", "bonds_angstrom": {"In11": 2.045, "In44": 2.136, "In5": 2.137}, "bond_angles_degrees": [95.6, 119.9, 122.9], "iao_charge": -0.84, "iao_charge_in_the_clean_stack": -0.82}, {"atom": "In42", "bonds_angstrom": {"O234": 2.101, "O248": 2.136, "O92": 2.138, "O189": 2.206, "O94": 2.235, "O209": 2.36}, "iao_charge": 1.22, "iao_charge_in_the_clean_stack": 1.22}, {"atom": "O81", "bonds_angstrom": {"Hf160": 2.022, "Hf170": 2.071, "Hf148": 2.222}, "bond_angles_degrees": [97.6, 106.6, 108.7], "iao_charge": -0.74, "iao_charge_in_the_clean_stack": -0.77}, {"atom": "In46", "bonds_angstrom": {"O120": 2.041, "O97": 2.06, "O226": 2.106, "O64": 2.107, "O57": 2.114}, "iao_charge": 1.24, "iao_charge_in_the_clean_stack": 1.23}, {"atom": "O225", "bonds_angstrom": {"In21": 2.124, "In17": 2.173, "In1": 2.333, "In38": 2.396}, "bond_angles_degrees": [85.6, 85.8, 93.0, 111.7, 122.8, 159.6], "iao_charge": -0.83, "iao_charge_in_the_clean_stack": -0.82}, {"atom": "O129", "bonds_angstrom": {"Hf169": 2.019, "Hf166": 2.137, "Hf131": 2.138}, "bond_angles_degrees": [104.0, 104.7, 114.9], "iao_charge": -0.77, "iao_charge_in_the_clean_stack": -0.78}], "new_bonds_angstrom": {"In8–O64": 2.35, "In17–O57": 2.42, "In38–O225": 2.4, "O95–S251": 1.7, "O119–Hf164": 2.47, "Hf138–O227": 2.48, "Hf155–S251": 2.54, "Hf164–O175": 2.17, "Hf168–O244": 2.52}, "broken_bonds_angstrom": {"In8–O239": 3.12, "In42–O81": 2.79, "In46–O225": 3.36, "O129–Hf147": 2.98}, "largest_move_of_a_host_atom_angstrom": {"within 5 Å": 1.14, "beyond": 0.69}, "localised_orbitals": [{"eV": -0.18, "spin": "both", "filling": 1.0, "share_on_the_near_atoms": 0.8, "largest_shares": {"S251": 0.39, "O95": 0.15}}, {"eV": 0.32, "spin": "both", "filling": 1.0, "share_on_the_near_atoms": 0.93, "largest_shares": {"S251": 0.54, "O95": 0.19}}, {"eV": 4.63, "spin": "both", "filling": 0.0, "share_on_the_near_atoms": 0.59, "largest_shares": {"S251": 0.22, "O95": 0.12, "Hf155": 0.05, "Hf164": 0.04}}], "included_correction_for_periodic_images_eV": 0.14}, {"charge": "+1", "net_spin_moment_mu_B": 1, "atoms": [{"atom": "S251", "bonds_angstrom": {"Hf164": 2.523, "Hf155": 2.548, "Hf162": 3.049}, "bond_angles_degrees": [92.2, 113.9, 115.0], "iao_charge": -0.16}], "new_bonds_angstrom": {"O119–Hf164": 2.22, "Hf155–S251": 2.55, "Hf162–S251": 3.05, "Hf164–S251": 2.52}, "largest_move_of_a_host_atom_angstrom": {"within 5 Å": 0.64, "beyond": 0.14}, "hirshfeld_spins": {"S251": 0.67}, "hyperfine_couplings_MHz": [{"atom": "S251", "isotope": "S-33", "isotropic": 12.7, "principal_values": [-62.6, -60.8, 161.5]}, {"atom": "O210", "isotope": "O-17", "isotropic": -20.1, "principal_values": [-46.7, -6.9, -6.7]}, {"atom": "O95", "isotope": "O-17", "isotropic": -15.3, "principal_values": [-28.8, -8.7, -8.5]}, {"atom": "O243", "isotope": "O-17", "isotropic": -11.5, "principal_values": [-24.2, -5.3, -5.2]}], "localised_orbitals": [{"eV": 1.76, "spin": "down", "filling": 0.0, "share_on_the_near_atoms": 0.93, "largest_shares": {"S251": 0.63}}], "included_correction_for_periodic_images_eV": 0.01}, {"charge": "0", "net_spin_moment_mu_B": 0, "atoms": [{"atom": "S251", "bonds_angstrom": {"Hf164": 2.438, "Hf155": 2.468, "Hf162": 2.982, "Hf149": 3.085}, "bond_angles_degrees": [76.4, 85.3, 89.7, 111.4, 112.4, 161.6], "iao_charge": -0.5}], "new_bonds_angstrom": {"O119–Hf164": 2.34, "Hf149–S251": 3.08, "Hf155–S251": 2.47, "Hf162–S251": 2.98, "Hf164–S251": 2.44}, "largest_move_of_a_host_atom_angstrom": {"within 5 Å": 0.52, "beyond": 0.08}, "localised_orbitals": [{"eV": 0.1, "spin": "both", "filling": 1.0, "share_on_the_near_atoms": 0.72, "largest_shares": {"S251": 0.43, "O190": 0.07}}, {"eV": 0.53, "spin": "both", "filling": 1.0, "share_on_the_near_atoms": 0.89, "largest_shares": {"S251": 0.55}}], "included_correction_for_periodic_images_eV": 0.0}], "higher_forms_with_the_passivant": {"charge +6": {"r²SCAN": [{"eV_higher": 1.32, "net_spin_moment_mu_B": 0, "new_bonds_angstrom": {"In6–O65": 2.36, "In6–O100": 2.34, "In8–O64": 2.37, "In17–O57": 2.4, "In33–O92": 2.35, "In38–O225": 2.37, "In42–O209": 2.18, "O118–Hf165": 2.24, "O119–Hf164": 2.39, "Hf138–O227": 2.3, "Hf155–O214": 2.25, "Hf155–O236": 2.01, "Hf155–O246": 2.06, "Hf162–O171": 2.24, "Hf164–O175": 2.08, "Hf164–O178": 2.58, "Hf165–O247": 2.24, "Hf168–O228": 2.56, "Hf170–O189": 2.39, "O210–S251": 1.52, "O235–S251": 1.54, "O243–S251": 1.56}, "broken_bonds_angstrom": {"In6–O196": 2.79, "In8–O239": 3.06, "In17–O126": 2.87, "In21–O113": 2.89, "In33–O182": 2.91, "In36–O209": 2.9, "In42–O81": 3.01, "In46–O225": 3.41, "O93–Hf155": 3.65, "Hf131–O171": 3.98, "Hf132–O171": 3.18, "Hf133–O210": 4.02, "Hf139–O243": 3.61, "Hf154–O234": 3.35, "Hf155–O208": 3.99, "Hf155–O235": 3.98, "Hf163–O210": 3.42, "Hf165–O236": 3.49, "Hf167–O246": 2.98}}]}, "charge +5": {"HSE06": [{"eV_higher": 0.31, "net_spin_moment_mu_B": 1, "new_bonds_angstrom": {"In8–O64": 2.33, "In17–O57": 2.4, "In38–O225": 2.33, "In42–O209": 2.19, "O118–Hf165": 2.21, "O119–Hf164": 2.38, "Hf138–O227": 2.36, "Hf155–O214": 2.33, "Hf155–O236": 2.01, "Hf155–O246": 2.04, "Hf162–O171": 2.16, "Hf164–O175": 2.08, "Hf164–O178": 2.62, "Hf165–O247": 2.24, "Hf168–O228": 2.73, "Hf170–O189": 2.43}, "broken_bonds_angstrom": {"In8–O239": 3.14, "In17–O126": 2.83, "In36–O209": 2.78, "In42–O81": 2.93, "In46–O225": 3.45, "O93–Hf155": 3.48, "O95–Hf164": 2.86, "Hf131–O171": 3.97, "Hf132–O171": 3.26, "Hf133–O210": 3.87, "Hf155–O208": 3.94, "Hf155–O235": 3.92, "Hf163–O210": 3.65, "Hf165–O236": 3.49, "Hf167–O246": 3.01}}, {"eV_higher": 0.73, "net_spin_moment_mu_B": 1, "new_bonds_angstrom": {"In6–O65": 2.32, "In6–O100": 2.3, "In8–O64": 2.36, "In17–O57": 2.44, "In33–O92": 2.33, "In38–O225": 2.33, "In42–O209": 2.16, "O118–Hf165": 2.2, "O119–Hf164": 2.76, "Hf138–O227": 2.23, "Hf149–S251": 2.84, "Hf155–O214": 2.23, "Hf155–O236": 1.99, "Hf155–O246": 2.01, "Hf162–O171": 2.19, "Hf164–O175": 2.07, "Hf164–O178": 2.46, "Hf164–O230": 2.34, "Hf165–O247": 2.28, "Hf168–O244": 2.53, "Hf170–O189": 2.34, "O210–S251": 1.52, "O235–S251": 1.5}, "broken_bonds_angstrom": {"In6–O196": 2.91, "In8–O239": 3.11, "In17–O126": 2.77, "In33–O182": 2.93, "In36–O209": 2.92, "In42–O81": 3.01, "In46–O225": 3.4, "O93–Hf155": 3.87, "O95–Hf164": 3.23, "O124–Hf169": 3.05, "Hf131–O171": 4.05, "Hf132–O171": 3.31, "Hf133–O210": 4.07, "Hf140–O230": 3.08, "Hf155–O208": 4.07, "Hf155–O235": 4.01, "Hf163–O210": 3.56, "Hf165–O236": 3.57, "Hf167–O246": 2.98}}], "r²SCAN": [{"eV_higher": 0.29, "net_spin_moment_mu_B": 1, "new_bonds_angstrom": {"In6–O65": 2.33, "In6–O100": 2.33, "In8–O64": 2.39, "In17–O57": 2.47, "In33–O92": 2.35, "In38–O225": 2.33, "In42–O209": 2.17, "O118–Hf165": 2.23, "O119–Hf164": 2.38, "Hf138–O227": 2.28, "Hf149–S251": 2.82, "Hf155–O214": 2.23, "Hf155–O236": 2.0, "Hf155–O246": 2.03, "Hf162–O171": 2.19, "Hf164–O175": 2.07, "Hf164–O178": 2.56, "Hf165–O247": 2.24, "Hf168–O228": 2.6, "Hf170–O189": 2.35, "O235–S251": 1.52}, "broken_bonds_angstrom": {"In6–O196": 2.85, "In8–O239": 3.08, "In17–O126": 2.78, "In33–O182": 2.93, "In36–O209": 2.91, "In42–O81": 3.01, "In46–O225": 3.4, "O93–Hf155": 3.81, "O95–Hf164": 2.89, "Hf131–O171": 4.05, "Hf132–O171": 3.35, "Hf133–O210": 4.15, "Hf154–O234": 3.33, "Hf155–O208": 3.99, "Hf155–O235": 3.96, "Hf163–O210": 3.56, "Hf165–O236": 3.5, "Hf167–O246": 2.95}}]}, "charge +4": {"HSE06": [{"eV_higher": 0.47, "net_spin_moment_mu_B": 0, "new_bonds_angstrom": {"In8–O64": 2.34, "In17–O57": 2.44, "In38–O225": 2.34, "In42–O209": 2.22, "O118–Hf165": 2.23, "O119–Hf164": 2.35, "Hf138–O227": 2.42, "Hf149–S251": 2.66, "Hf155–O214": 2.35, "Hf155–O236": 2.02, "Hf155–O246": 2.08, "Hf162–O171": 2.16, "Hf164–O175": 2.17, "Hf164–O178": 2.72, "Hf165–O247": 2.24, "Hf168–O228": 2.73, "Hf170–O189": 2.52, "O210–S251": 1.61, "O235–S251": 1.63}, "broken_bonds_angstrom": {"In8–O239": 3.14, "In17–O126": 2.84, "In36–O209": 2.76, "In42–O81": 2.86, "In46–O225": 3.48, "O93–Hf155": 3.35, "Hf131–O171": 3.95, "Hf132–O171": 3.22, "Hf133–O210": 3.79, "Hf149–O224": 2.87, "Hf155–O208": 3.88, "Hf155–O235": 3.93, "Hf163–O210": 3.56, "Hf165–O236": 3.46, "Hf167–O246": 2.99}}], "r²SCAN": [{"eV_higher": 0.09, "net_spin_moment_mu_B": 0, "new_bonds_angstrom": {"In8–O64": 2.34, "In17–O57": 2.39, "In38–O225": 2.33, "O119–Hf164": 2.31, "Hf138–O227": 2.57, "Hf149–S251": 2.72, "Hf162–O171": 2.27, "Hf164–O175": 2.13, "Hf168–O228": 2.56, "O210–S251": 1.63, "O235–S251": 1.7}, "broken_bonds_angstrom": {"In8–O239": 3.1, "In17–O126": 2.86, "In42–O81": 2.83, "In46–O225": 3.49, "Hf131–O171": 3.98, "Hf132–O171": 3.28, "Hf133–O210": 3.93, "Hf163–O210": 3.64}}, {"eV_higher": 0.16, "net_spin_moment_mu_B": 0, "new_bonds_angstrom": {"In6–O65": 2.38, "In6–O100": 2.36, "In8–O64": 2.4, "In33–O92": 2.38, "In38–O225": 2.33, "In42–O209": 2.18, "O118–Hf165": 2.27, "O119–Hf164": 2.4, "Hf138–O227": 2.32, "Hf149–S251": 2.63, "Hf155–O214": 2.2, "Hf155–O236": 2.04, "Hf155–O246": 2.12, "Hf162–O171": 2.18, "Hf164–O175": 2.1, "Hf164–O178": 2.73, "Hf165–O247": 2.27, "Hf168–O228": 2.52, "Hf170–O189": 2.43, "O210–S251": 1.61, "O235–S251": 1.58}, "broken_bonds_angstrom": {"In6–O196": 2.74, "In8–O239": 3.08, "In33–O182": 2.85, "In36–O209": 2.9, "In42–O81": 2.95, "In46–O225": 3.39, "O93–Hf155": 3.76, "Hf131–O171": 4.08, "Hf132–O171": 3.36, "Hf133–O210": 4.23, "Hf154–O234": 3.3, "Hf155–O208": 3.9, "Hf155–O235": 3.85, "Hf163–O210": 3.62, "Hf165–O236": 3.46, "Hf167–O246": 2.9}}, {"eV_higher": 0.34, "net_spin_moment_mu_B": 0, "new_bonds_angstrom": {"In2–O216": 2.39, "In8–O64": 2.35, "In17–O57": 2.3, "In38–O225": 2.32, "In48–O122": 2.43, "O95–S251": 1.61, "O119–Hf164": 2.39, "Hf138–O227": 2.46, "Hf155–S251": 2.67, "Hf164–O175": 2.12, "Hf164–O178": 2.81, "Hf168–O228": 2.72, "Hf170–O189": 2.81, "O243–S251": 1.63}, "broken_bonds_angstrom": {"In2–O79": 2.95, "In8–O239": 3.0, "In17–O126": 2.86, "In21–O113": 2.84, "In42–O81": 2.78, "In46–O225": 3.44, "O95–Hf132": 3.16, "O129–Hf147": 2.91, "Hf139–O243": 3.13}}, {"eV_higher": 0.4, "net_spin_moment_mu_B": 0, "new_bonds_angstrom": {"In2–O216": 2.38, "In8–O64": 2.4, "In13–O174": 2.47, "In17–O57": 2.32, "In40–O176": 2.27, "In42–O209": 2.28, "O119–Hf164": 2.39, "Hf138–O227": 2.47, "Hf152–O175": 2.28, "Hf164–O178": 2.02, "O235–S251": 1.67, "O243–S251": 1.57}, "broken_bonds_angstrom": {"In2–O79": 2.93, "In8–O239": 2.96, "In10–O176": 3.18, "In17–O126": 2.97, "In21–O113": 2.72, "In36–O209": 2.77, "In42–O81": 2.83, "In46–O225": 3.28, "Hf135–O178": 3.36, "Hf139–O243": 2.98, "Hf154–O234": 3.07, "Hf156–O243": 3.08}}]}, "charge +3": {"r²SCAN": [{"eV_higher": 0.49, "net_spin_moment_mu_B": 1, "new_bonds_angstrom": {"In8–O64": 2.36, "In17–O57": 2.38, "In33–O80": 2.46, "In38–O225": 2.33, "In48–O122": 2.42, "O95–Hf155": 2.21, "O95–S251": 1.62, "O119–Hf164": 2.41, "Hf138–O227": 2.43, "Hf162–S251": 2.87, "Hf164–O175": 2.08, "Hf164–O178": 2.52, "Hf164–O230": 2.59}, "broken_bonds_angstrom": {"In8–O239": 3.08, "In17–O126": 2.75, "In37–O80": 2.77, "In46–O225": 3.38, "O95–Hf132": 4.14, "O95–Hf164": 3.5, "O129–Hf147": 3.16}}]}, "charge +2": {"r²SCAN": [{"eV_higher": 0.08, "net_spin_moment_mu_B": 0, "new_bonds_angstrom": {"In8–O64": 2.4, "In17–O57": 2.44, "In38–O225": 2.38, "O95–S251": 1.72, "O119–Hf164": 2.47, "Hf138–O227": 2.49, "Hf155–S251": 2.53, "Hf164–O175": 2.17}, "broken_bonds_angstrom": {"In8–O239": 3.08, "In42–O81": 2.75, "In46–O225": 3.36, "O129–Hf147": 2.86}}, {"eV_higher": 0.15, "net_spin_moment_mu_B": 0, "new_bonds_angstrom": {"In38–O225": 2.43, "O119–Hf164": 2.22, "Hf162–O171": 2.46, "Hf164–S251": 2.53, "O210–S251": 1.66}, "broken_bonds_angstrom": {"In46–O225": 3.28, "Hf131–O171": 3.75, "Hf133–O210": 3.52, "Hf163–O210": 3.25}}, {"eV_higher": 0.25, "net_spin_moment_mu_B": 0, "new_bonds_angstrom": {"In8–O64": 2.4, "In38–O225": 2.31, "In42–O209": 2.33, "O119–Hf164": 2.25, "Hf138–O227": 2.41, "Hf149–S251": 2.76, "Hf162–O171": 2.3, "Hf164–O175": 2.13, "Hf164–S251": 2.72, "Hf168–O228": 2.77, "Hf170–O189": 2.8, "O210–S251": 1.69}, "broken_bonds_angstrom": {"In8–O239": 3.07, "In42–O81": 2.85, "In46–O225": 3.39, "O95–Hf164": 3.25, "Hf131–O171": 4.0, "Hf132–O171": 3.23, "Hf133–O210": 3.8, "Hf163–O210": 3.36}}, {"eV_higher": 0.73, "net_spin_moment_mu_B": 0, "new_bonds_angstrom": {"In8–O64": 2.39, "In13–O174": 2.47, "In17–O57": 2.41, "In38–O225": 2.34, "In42–O209": 2.33, "In48–O122": 2.44, "O95–Hf155": 2.3, "O95–S251": 1.66, "O119–Hf164": 2.36, "Hf138–O227": 2.36, "Hf155–S251": 2.49, "Hf162–S251": 2.96, "Hf164–O175": 2.12, "Hf168–O228": 2.79, "Hf170–O189": 2.79}, "broken_bonds_angstrom": {"In8–O239": 3.07, "In42–O81": 2.85, "In46–O225": 3.36, "O95–Hf132": 3.87, "O95–Hf164": 3.38, "O129–Hf147": 3.15}}]}, "charge +1": {"r²SCAN": [{"eV_higher": 0.27, "net_spin_moment_mu_B": 1, "new_bonds_angstrom": {"In13–O174": 2.23, "In16–O184": 2.38, "In42–O209": 2.31, "O118–Hf165": 2.22, "O119–Hf164": 2.39, "Hf138–O227": 2.38, "Hf139–O250": 2.49, "Hf148–O172": 2.56, "Hf155–S251": 2.47, "Hf161–O183": 2.17, "Hf162–S251": 2.89, "Hf164–O238": 2.31, "Hf164–S251": 2.55, "Hf169–O218": 2.8}, "broken_bonds_angstrom": {"In13–O90": 2.64, "In42–O81": 2.85, "O118–Hf154": 3.22, "O129–Hf131": 3.6, "Hf138–O184": 2.86, "Hf164–O172": 3.48, "Hf166–O183": 3.22, "Hf169–O183": 3.6}}]}}, "run_times": ["r²SCAN relaxation in our DFT code, 39 runs (249 to 250 atoms): 114 to 4,878 s each on 16 vCPUs (AMD EPYC, Intel Xeon, Intel Xeon 6975P-C).", "search of the defect's forms with the learned potential PET-MAD, 4 runs (249 to 250 atoms): 313 to 497 s each on 16 vCPUs (AMD EPYC, Intel Xeon).", "r²SCAN single point with a search for lower states in our DFT code, 4 runs (249 to 250 atoms): 163 to 946 s each on 32 vCPUs (AMD EPYC, Intel Xeon).", "r²SCAN rough single points on the proposed forms in our DFT code, 6 runs (249 to 250 atoms): 39 to 316 s each on 16 vCPUs (AMD EPYC, Intel Xeon).", "relaxations with a learned potential, and not DFT, 18 runs (249 to 250 atoms): 7 to 19 s each on one shared H100.", "HSE06 relaxation in our DFT code (250 atoms): 29 s on one H200.", "HSE06 single point with a search for lower states in our DFT code (250 atoms): 55 s on one H200.", "HSE06 relaxation in our DFT code, 4 runs (249 atoms): 364 to 2,103 s each on 32 vCPUs (AMD EPYC, AMD EPYC 9755).", "HSE06 single point with a search for lower states in our DFT code, 3 runs (249 atoms): 1,715 to 5,064 s each on 32 vCPUs (AMD EPYC 9755, Intel Xeon).", "r²SCAN relaxation in our DFT code, 16 runs (250 atoms): 14 to 44 s each on one H100.", "r²SCAN single point with a search for lower states in our DFT code, 11 runs (250 atoms): 18 to 20 s each on one H100.", "HSE06 relaxation in our DFT code, 11 runs (250 atoms): 22 to 127 s each on one H100.", "HSE06 single point with a search for lower states in our DFT code, 10 runs (250 atoms): 59 to 82 s each on one H100.", "HISS single point with a search for lower states in our DFT code, 3 runs (249 atoms): 2,078 to 3,128 s each on 32 vCPUs (AMD EPYC 9755, Intel Xeon).", "HISS single point with a search for lower states in our DFT code (250 atoms): 83 s on one H200.", "TASK single point with a search for lower states in our DFT code, 4 runs (249 to 250 atoms): 154 to 648 s each on 32 vCPUs (AMD EPYC, Intel Xeon).", "HISS single point with a search for lower states in our DFT code, 7 runs (250 atoms): 72 to 94 s each on one H100.", "TASK single point with a search for lower states in our DFT code, 7 runs (250 atoms): 18 to 20 s each on one H100."]}